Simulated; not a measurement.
{"series": "Capture at the levels of Rh_In in zinc-blende InP", "what_changes": "the charge", "about": "These values are gathered from the members' own records, and the series may have further members that aren't given here. A pair of members is compared in the methods that have both. The methods disagree on it if two put it in opposite orders, each by more than any stated margin, and it's otherwise too close to tell if one is within that margin. Signs are counted likewise. A percentage is null where the mean size is within the margin. Agreement between methods doesn't show that they're right.", "quantities": [{"quantity": "the level above the valence band, in eV", "methods_and_checks": ["DFT, in supercells of 120 to 224 sites, with the screened hybrid HSE06, r²SCAN with 1/ε∞ of exact exchange (DD-r²SCAN), the middle-range hybrid HISS and plain r²SCAN. Each has its own band edges and its own curves, along the line between the two charges' minima. A small v is a vacancy. HSE06's levels passed their lab check, missing 55 measured ones, mostly in Si, Ge and GaN, by 0.13 eV on average (10% of the gap), while HISS's and r²SCAN's failed it. HSE06's differences within a host missed by 0.14 eV, nearly their own mean size, its only three in oxides were about 0.4 eV too shallow, and no gate oxide or silicon nitride was checked."], "members": [{"member": "(+2/+1)", "HSE06": 0.14, "DD-r²SCAN": 0.19, "HISS": 0.13, "r²SCAN": 0.07}, {"member": "(+1/0)", "note": "Its own record has further notes.", "HSE06": 0.5, "DD-r²SCAN": 0.55, "HISS": 0.49, "r²SCAN": 0.42}, {"member": "(0/-1)", "note": "Its own record has further notes.", "HSE06": 0.79, "DD-r²SCAN": 0.83, "HISS": 0.75, "r²SCAN": 0.69}], "agreement": {"margin": 0.03, "all methods": {"on_each_member's_sign": {"agree": 3, "disagree": 0}, "on_each_pair's_order": {"agree": 3, "disagree": 0}}, "DD-r²SCAN against HSE06": {"on_each_member's_sign": {"agree": 3, "disagree": 0}, "on_each_pair's_order": {"agree": 3, "disagree": 0}, "mean_difference": 0.0467, "mean_absolute_difference_as_percent_of_the_mean_size": 9.8, "mean_absolute_difference_in_changes_between_members_as_percent_of_their_mean_size": 1.5}, "HISS against HSE06": {"on_each_member's_sign": {"agree": 3, "disagree": 0}, "on_each_pair's_order": {"agree": 3, "disagree": 0}, "mean_difference": -0.02, "mean_absolute_difference_as_percent_of_the_mean_size": 4.2, "mean_absolute_difference_in_changes_between_members_as_percent_of_their_mean_size": 4.6}, "r²SCAN against HSE06": {"on_each_member's_sign": {"agree": 3, "disagree": 0}, "on_each_pair's_order": {"agree": 3, "disagree": 0}, "mean_difference": -0.0833, "mean_absolute_difference_as_percent_of_the_mean_size": 17.5, "mean_absolute_difference_in_changes_between_members_as_percent_of_their_mean_size": 4.6}}}, {"quantity": "the mean of the two charges' relaxation energies, in eV", "methods_and_checks": ["DFT, in supercells of 120 to 224 sites, with the screened hybrid HSE06, r²SCAN with 1/ε∞ of exact exchange (DD-r²SCAN), the middle-range hybrid HISS and plain r²SCAN. Each has its own band edges and its own curves, along the line between the two charges' minima. A small v is a vacancy. These missed their lab check: 20 in HSE06, mostly in GaN, were too large by 0.17 eV on average (53% of their mean), as an offset and not a factor, though changes within a host were good to 28%."], "members": [{"member": "(+2/+1)", "HSE06": 0.19, "DD-r²SCAN": 0.18, "HISS": 0.22, "r²SCAN": 0.15}, {"member": "(+1/0)", "note": "Its own record has further notes.", "HSE06": 0.18, "HISS": 0.22, "r²SCAN": 0.14}, {"member": "(0/-1)", "note": "Its own record has further notes.", "HSE06": 0.19, "DD-r²SCAN": 0.18, "HISS": 0.24, "r²SCAN": 0.15}]}, {"quantity": "the classical barrier to capturing an electron, in eV, where the level is in the gap and the curves give one under 2.5", "methods_and_checks": ["DFT, in supercells of 120 to 224 sites, with the screened hybrid HSE06, r²SCAN with 1/ε∞ of exact exchange (DD-r²SCAN), the middle-range hybrid HISS and plain r²SCAN. Each has its own band edges and its own curves, along the line between the two charges' minima. A small v is a vacancy. These missed their lab check: half of 16 in HSE06 were 0.12 to 2.3 eV where the measured activation energy is under 0.09, so a high one doesn't show that the real capture is slow."], "members": [{"member": "(+2/+1)", "note": "HSE06's, DD-r²SCAN's, HISS's and r²SCAN's rest on an extended curve."}, {"member": "(+1/0)", "note": "Its own record has further notes. HSE06's, DD-r²SCAN's, HISS's and r²SCAN's rest on an extended curve."}, {"member": "(0/-1)", "note": "Its own record has further notes.", "r²SCAN": 0.06}]}, {"quantity": "the classical barrier to capturing a hole, in eV, where the level is in the gap and the curves give one under 2.5", "methods_and_checks": ["DFT, in supercells of 120 to 224 sites, with the screened hybrid HSE06, r²SCAN with 1/ε∞ of exact exchange (DD-r²SCAN), the middle-range hybrid HISS and plain r²SCAN. Each has its own band edges and its own curves, along the line between the two charges' minima. A small v is a vacancy. These missed their lab check: half of 16 in HSE06 were 0.12 to 2.3 eV where the measured activation energy is under 0.09, so a high one doesn't show that the real capture is slow."], "members": [{"member": "(+2/+1)", "HSE06": 0.0, "DD-r²SCAN": 0.0, "HISS": 0.01, "r²SCAN": 0.01}, {"member": "(+1/0)", "note": "Its own record has further notes. HSE06's, DD-r²SCAN's, HISS's and r²SCAN's rest on an extended curve."}, {"member": "(0/-1)", "note": "Its own record has further notes. HSE06's, DD-r²SCAN's, HISS's and r²SCAN's rest on an extended curve."}]}]}